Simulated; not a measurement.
{"formula": "La3S4", "space_group": "I-43d", "property": "the elastic constants, and the bulk, shear and Young's moduli", "method": {"name": "small strains, starting from the crystal as relaxed in revTPSS", "program": "VASP 6.6.1", "run_in": "revTPSS", "as_run": ["VASP strained the relaxed crystal, in revTPSS."], "in_general": "The cell is strained slightly along each independent direction, its atoms are relaxed, and the elastic constants are read from the stresses, in the ground state's own method and magnetic order. The moduli are Hill's means for a dense polycrystal at 0 K. They say how a perfect crystal gives at first, and nothing of when it yields or breaks. Our DFT code, VASP or ABINIT gives the forces and stresses, and our own scripts fit the constants to them. Outside our DFT code they also relax the atoms, and they correct VASP's stress for its cutoff."}, "notes": ["VASP strained the relaxed crystal, in revTPSS."], "values": {"bulk_modulus_in_GPa": 82, "shear_modulus_in_GPa": 35, "Young's_modulus_in_GPa": 92}, "structure": {"cell": {"a": 8.706}, "sites": [["La", "12a", 0.375, 0, 0.25], ["S", "16c", 0.0764, 0.0764, 0.0764]], "relaxed_in": "revTPSS", "starting_structure": "a measured one from the Crystallography Open Database"}, "notes_on_the_results": {"notes": ["Elastic constants in GPa (atoms relaxed under strains of about 2%): C₁₁ = 129, C₁₂ = 58.2, C₄₄ = 34.8.", "A polycrystal, by Hill's mean: bulk modulus 81.7 GPa, shear modulus 35.0 GPa, Young's modulus 91.8 GPa, Poisson's ratio 0.31."]}, "run_times": {"this_calculation": ["The learned potential PET-OMat, finite-difference Hessian to precondition DFT's relaxation, 2 runs (14 atoms): 17 s each on 4 vCPUs (AMD EPYC).", "VASP, revTPSS relaxation in a fixed cell for the elastic constants, 2 runs (14 atoms, 8×8×8 k-mesh, 4 steps): 18 to 20 min each on 32 vCPUs (AMD EPYC).", "Together these used 20 vCPU-hours."]}}